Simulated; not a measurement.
{"formula": "Bi(HSeO3)(SeO3)", "space_group": "Cc", "property": "point defect", "of": {"defect": "Pb on Bi's site"}, "method": {"name": "r²SCAN+rVV10 supercell at one k-point, searched from several starting structures in PBEsol, relaxed in VASP, given its energies by single points in our DFT code, corrected for its size, and set against HSE06's band edges", "program": "VASP 6.6.1 for the supercells' structures, with our DFT code for their energies, our DFT code for the band edges and the permittivity, and pydefect 0.10.1 for the correction", "known_error": "Twenty-four acceptors' levels were 0.26 eV from measured ones on average, and mostly too deep, and localised holes were up to 0.8 eV too deep; formation energies were 0.5 eV off for Schottky and Frenkel pairs, nearly all in halides, and a like calculation of neutral oxygen vacancies was 0.8 eV off. All those tests but the oxygen vacancies' had VASP's energies for the supercells, and not our DFT code's. The cells weren't relaxed again in our DFT code, which would usually change the energies only slightly."}, "notes": ["Charges from +1 to −1 were calculated, in a supercell of 120 atoms whose images lie 11.0 Å apart. There, at one k-point, VASP relaxed seven defect structures with PBEsol, and then, with r²SCAN+rVV10, the best at each charge that the defect held. A relaxation stops, often at its first step in the second functional, once it is predicted to gain under 4 meV more in the first or 8 meV in the second, and that gain is counted. One that runs out of steps may have up to 50 meV left. The size correction (after Kumagai and Oba) uses a static permittivity of 8.6 to 18.9 by axis.", "Spin–orbit coupling is left out, and could move a level in the 6p shell of Pb by half an eV or more, though hardly one in its 6s shell.", "The remaining notes are on the crystal's structure and ground state.", "Without spin–orbit coupling, a wide gap in r²SCAN+rVV10 of an oxide of Bi is typically within about 10% of the measured edge of absorption.", "With spin–orbit coupling a gap in r²SCAN+rVV10 is usually too narrow, so it needn't be nearer the real one than the gap without."], "caution": "Some of these results are doubtful; see the notes after them.", "structure": {"cell": {"a": 5.483, "b": 7.547, "c": 13.939, "beta": 89.24}, "sites": [["Bi", "4a", 0, 0.1936, 0], ["H", "4a", -0.0843, 0.1082, 0.7994], ["Se", "4a", 0.456, 0.0667, 0.1404], ["Se", "4a", 0.478, 0.3081, 0.822], ["O", "4a", 0.2599, 0.2468, 0.3576], ["O", "4a", 0.2215, 0.3257, 0.6235], ["O", "4a", 0.3267, 0.3543, 0.9256], ["O", "4a", 0.2435, 0.2313, 0.1299], ["O", "4a", 0.4093, -0.0261, 0.0276], ["O", "4a", 0.5592, 0.5278, 0.789]], "relaxed_in": "r²SCAN+rVV10", "starting_structure": "a calculated one from the Materials Project"}, "values": {"host_band_gap_eV": 4.88, "stable_charges": [1, 0, -1], "transition_levels": [{"charges": "+1/0", "above_valence_band_eV": null, "below_conduction_band_eV": null}, {"charges": "0/-1", "above_valence_band_eV": 1.25, "below_conduction_band_eV": 3.63, "kind": "hole localised at the defect"}], "formation_energy_with_fermi_level_at_valence_band_top_eV": {"+1": 0.15, "0": 1.05, "-1": 2.3}, "formation_energy_with_fermi_level_in_mid_gap_eV": -0.14, "growth_for_these_energies": {"favours_the_defect": "most", "chemical_potentials_from_elements_at_0_K_eV": {"Pb": -2.51, "Bi": -2.63}, "in_equilibrium_with": ["the phases into which the crystal would decompose, in its place", "O₂ gas at 1000 K and 1 bar", "solid PbSe₂O₅ from the Materials Project", "solid Bi(HSeO₃)(SeO₃)·2H₂O (structure by analogy)"]}, "unpaired_electrons": {"+1": 0, "0": 1, "-1": 0}}, "ground_state": {"method": "r²SCAN+rVV10", "program": "our DFT code", "energy_above_hull_meV_per_atom": 27, "magnetic_order": "none"}, "notes_on_the_results": {"notes": ["Aligned by the mean electrostatic potential, HSE06's valence-band top lies 0.50 eV below r²SCAN+rVV10's, and its conduction-band bottom 0.38 eV above r²SCAN+rVV10's, whose gap is 4.00 eV with the supercell's settings. These values leave out spin–orbit coupling, which narrows the ground state's gap by 0.75 eV. Unless it is said below, a deep level stays put while those edges move, so its depth changes by that edge's shift.", "The formation energies and levels are from single points in our DFT code with r²SCAN+rVV10, at the same k-point, on the structures that VASP relaxed: the perfect cell's and the defect's at charges of +1, 0 and −1, and also as the trapped hole distorts it. The elements' energies are our DFT code's too, as the chemical potentials are. The structures, the spins, the orbitals that decide which states count and the relaxation that follows a capture are VASP's. So are r²SCAN's own gap and band edges above, and the energy by which the perfect crystal traps a carrier, which therefore compares only roughly with the energies here.", "The level (+1/0) isn't settled, since if the localised hole comes out too deep, it comes out too near the valence band. The crossing (+1/−1) doesn't depend on that, and lies 1.07 eV above the valence-band top. At the level (0/−1) the hole is localised on a single Pb (one with 5 O neighbours). Its energy is taken from the orbital that it empties, in the distorted cell with that orbital filled, since r²SCAN would spread it out, and moves with the valence-band top from r²SCAN to HSE06. In our tests holes that spread this far over their neighbours came out 0.2 to 0.3 eV too deep in a cell of the usual size.", "At a charge of −1, it has 7 O at 2.43 to 2.89 Å and 1 H at 2.93 Å, where Bi had 7 O at 2.21 to 2.93 Å and 1 H at 2.91 Å. At a charge of +1, it has 6 O at 2.19 to 2.27 Å, where Bi had 5 O at 2.21 to 2.44 Å, and one O atom has moved 0.7 Å towards the defect's site. At a charge of 0 the defect has the localised hole. 34% of its orbital is on one Pb, with 35% in all on four O nearby. The Pb's 5 bonds to O, of 2.43 to 2.64 Å, shorten by between 0.13 and 0.22 Å.", "These energies put the crystal 27 meV per atom above its competing phases, which is within the functional's error, so the chemical potentials are those at which those phases coexist.", "The following capture's numbers are only for information, and aren't settled, since the carrier is loosely trapped, and in GaN such a one's emission came out 0.8 eV too low. At a charge of 0 the defect can capture an electron from the conduction-band bottom, which frees 3.63 eV. The atoms then move, by 4.0 amu^½ Å in mass-weighted distance, and give 0.90 eV to phonons, so the emission peaks at 2.74 eV. Of that relaxation, 0.29 eV is the correction for the cell's size, mostly for the ions' polarisation beyond it. The motion and its forces are only those within the cell. By the forces that set off that motion, the phonons' mean energy is 63 meV, and so the Huang–Rhys factor is 14. That makes the band 0.56 eV wide at half its height in the cold, and 0.61 eV at 300 K. The two states' parabolas cross 2.1 eV up, which is the classical barrier to capture without light. Any error in HSE06's gap passes into these energies.", "By this method a hole also traps itself in the perfect crystal, by 0.57 eV, so no more than the rest of its depth binds it to the defect.", "These numbers aren't settled, and are only for information. Counted from the valence-band top, the runs put the level (+1/0) at 0.90 eV.", "H₂ and O₂ are taken as no richer than at 1000 K and 1 bar, and all else is at 0 K. With the Fermi level less than 2.58 eV below the conduction-band bottom its energy is below zero, so it would form until it had pushed the Fermi level back.", "The charge 0 is stable by only 0.17 eV, which is within this method's error, so it may not be stable at all. Only the nearest neighbours are listed, so longer bonds may be left out. In such a compound of Bi, HSE06's gap may be too wide as well as too narrow, and the levels' depths err with it. The edges' error also passes into the formation energies of charged states, and of those with a shallow or localised carrier.", "The remaining notes are on the crystal's structure and ground state.", "The crystal's relaxation moved far from the starting structure."]}, "run_times": {"this_property": ["Our DFT code, r²SCAN single point (20 atoms, 30 k-points): 12 s on 4 vCPUs (Intel Xeon).", "Our DFT code, r²SCAN single point (20 atoms, 144 k-points): 11 s on 16 vCPUs (Intel Xeon).", "Our DFT code, r²SCAN single point with band energies, 2 runs (20 atoms, 30 k-points): 17 s (bands at 45 k-points) and 68 s (bands at 79 k-points) on 16 vCPUs (Intel Xeon).", "Our DFT code, r²SCAN single point with band energies, 2 runs (20 atoms): 22 s (30 k-points, bands at 15 k-points) and 26 s (72 k-points, bands at 4 k-points) on 4 vCPUs (Intel Xeon).", "Our DFT code, HSE06 single point with band energies (20 atoms, 30 k-points, bands at 4 k-points): 14 min on 16 vCPUs (Intel Xeon).", "Our DFT code, r²SCAN DFPT Γ-point phonons, permittivity and Born charges with their ground state (20 atoms, 30 k-points, 144-point k-mesh for the field's response in a reduced basis): 16 min on 16 vCPUs (Intel Xeon).", "pydefect, finite-size charge corrections, 14 runs: 2 to 5 s each on 4 vCPUs, summing to 49 s.", "Our DFT code, r²SCAN+rVV10 single point, 5 runs (120 atoms, 1 k-point): from 54 s (charged cell) to 9.1 min (spin-polarised) on 16 vCPUs (Intel Xeon), summing to 16 min.", "Our DFT code, r²SCAN+rVV10 single point with band energies, 2 runs (20 atoms, 72 k-points): 83 s (bands at 4 k-points) and 2.7 min (bands at 16 k-points) on 4 vCPUs (Intel Xeon).", "Its runs, timed or not, include those on the perfect crystal, and any on an element, but not those behind its hull of competing phases."]}}